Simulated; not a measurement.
{"material": "Cu(111) on WB(112) (α-MoB structure)", "family": "metal films on borides", "design": {"metal": "Cu(111)", "substrate": "WB(112)"}, "interface": "Cu(111) on WB(112) (α-MoB structure)", "metal_structure": "fcc", "model": "A clean film on a clean face, at 0 K. It is strained to a common cell with at least six of its atoms to a layer, and never to a smaller one or a multiple of that, even where the two lattices match, so it usually meets the face at many different sites. The work of adhesion is the work to part them, or twice the metal's surface energy if that is less. The contact angle follows from it by the Young–Dupré equation.", "method": "r²SCAN+rVV10 with PAW at 450 eV, in the DFT code. The learned potential PET-MAD searched for the face's reconstruction and the film's placing, and DFT relaxed the lowest that it found, with the ceramic's lower half held and the film's outer layers rigid. There is no dipole correction. Each material's crystal and surface energy, and an insulator's band edges, were calculated once beforehand, and aren't among this design's timed runs.", "check_against_measurements": {"summary": "The work of adhesion was compared with published wetting, mostly read at second hand (Samsonov 1973, Passerone 2006 and 2007, and others). Nearly all is of liquid drops, whose works were divided by 0.78, the median ratio of the liquids' measured tensions to the calculated surface energies. On 18 pairs, changes were 1.21 J/m² off, against 1.36 for predicting none. All 18 were calculated to wet fully, though 13 were measured at over 90°, perhaps on oxidised faces. Each value is then twice the metal's surface energy, whatever the substrate. With one disputed pair, Cu on TiB₂, the method is no better than predicting no change. The height is unchecked. Those pairs are all on TiB₂, ZrB₂ and HfB₂, so the other borides are unchecked, as are films of Sb, Bi and compounds.", "properties": {"work of adhesion": {"bar": "missed, with an error in a change of 1.21 J/m² where at most 0.45 was allowed, and 55% of signs right where 80% were needed", "least_change_taken_as_resolved": "1.3 J/m²"}}}, "work_of_adhesion_J_per_m2": 3.42, "work_to_part_J_per_m2": 3.42, "work_to_part_before_sides_relax_J_per_m2": 3.94, "work_to_part_by_PET_MAD_J_per_m2": 2.82, "given_back_as_sides_relax_J_per_m2": {"film": 0.25, "ceramic": 0.27}, "contact_angle_degrees": 32, "metal_surface_energy_J_per_m2": 1.85, "ceramic_surface_energy_mean_of_both_faces_J_per_m2": 2.81, "first_layer_above_highest_ceramic_atom_angstrom": 1.71, "first_layer_to_nearest_ceramic_atom": {"Cu–B": {"least_angstrom": 2.01, "mean_angstrom": 2.36, "film_atoms": 14, "film_atoms_near_the_least": 9, "near_means_within_angstrom": 0.35}, "Cu–W": {"least_angstrom": 2.47, "mean_angstrom": 2.66, "film_atoms": 14, "film_atoms_near_the_least": 11, "near_means_within_angstrom": 0.35}}, "in_the_top_angstrom_of_a_cell_of_the_bare_face": "4 B and 4 W", "area_angstrom2": 77.0, "film_principal_strains": [0.0129, -0.0107], "angle_as_laid_between_film_shortest_in_plane_bond_and_face_shortest_repeat_degrees": 29.4, "k_mesh": [6, 2, 1], "crystals": ["WB is indexed in I41/amd, with a = 3.124 Å, c = 16.869 Å, as DFT relaxed it. It started from the Crystallography Open Database's entry 9008954, which PET-MAD relaxed first."], "structure_relaxed_by_PET_MAD": {"cell_angstrom": [[4.417, 0.0, 0.0], [0.0, 17.438, 0.0], [0.0, 0.0, 26.316]], "elements": ["B", "B", "B", "B", "W", "W", "W", "W", "W", "W", "W", "W", "B", "B", "B", "B", "B", "B", "B", "B", "W", "W", "W", "W", "W", "W", "W", "W", "B", "B", "B", "B", "B", "B", "B", "B", "W", "W", "W", "W", "W", "W", "W", "W", "B", "B", "B", "B", "B", "B", "B", "B", "W", "W", "W", "W", "W", "W", "W", "W", "B", "B", "B", "B", "Cu", "Cu", "Cu", "Cu", "Cu", "Cu", "Cu", "Cu", "Cu", "Cu", "Cu", "Cu", "Cu", "Cu", "Cu", "Cu", "Cu", "Cu", "Cu", "Cu", "Cu", "Cu", "Cu", "Cu", "Cu", "Cu", "Cu", "Cu", "Cu", "Cu", "Cu", "Cu", "Cu", "Cu", "Cu", "Cu", "Cu", "Cu", "Cu", "Cu", "Cu", "Cu", "Cu", "Cu", "Cu", "Cu", "Cu", "Cu", "Cu", "Cu", "Cu", "Cu", "Cu", "Cu", "Cu", "Cu"], "positions_angstrom": [[3.302, 6.413, 5.5], [3.302, 15.132, 5.5], [0.013, 2.053, 5.5], [0.013, 10.772, 5.5], [2.204, 2.634, 5.838], [2.204, 11.353, 5.838], [1.11, 6.994, 5.838], [1.11, 15.713, 5.838], [3.298, 0.02, 6.148], [3.298, 8.739, 6.148], [0.016, 4.379, 6.148], [0.016, 13.098, 6.148], [2.252, 5.002, 5.744], [2.252, 13.721, 5.744], [1.062, 0.642, 5.743], [1.062, 9.361, 5.743], [1.091, 5.796, 7.663], [1.091, 14.515, 7.663], [2.222, 1.437, 7.663], [2.222, 10.156, 7.663], [0.025, 2.096, 7.854], [0.025, 10.815, 7.854], [3.288, 6.456, 7.854], [3.288, 15.174, 7.854], [1.104, 8.185, 8.246], [1.104, 16.904, 8.246], [2.209, 3.826, 8.246], [2.209, 12.545, 8.246], [0.0, 4.491, 8.42], [0.0, 13.21, 8.42], [3.313, 0.132, 8.42], [3.313, 8.85, 8.42], [3.301, 5.241, 9.808], [3.308, 13.958, 9.812], [0.027, 0.885, 9.801], [-0.01, 9.598, 9.815], [2.242, 1.563, 9.949], [2.203, 10.279, 9.972], [1.087, 5.921, 9.961], [1.098, 14.639, 9.968], [3.271, 7.641, 10.396], [3.311, 16.369, 10.354], [0.032, 3.285, 10.377], [0.011, 12.011, 10.408], [2.219, 3.958, 10.564], [2.21, 12.692, 10.593], [1.076, 8.322, 10.596], [1.123, 17.046, 10.564], [1.095, 4.678, 12.019], [1.1, 13.428, 12.104], [2.257, 0.362, 12.104], [2.16, 9.037, 12.081], [0.062, 1.03, 12.067], [-0.044, 9.737, 12.101], [3.294, 5.345, 12.082], [3.308, 14.144, 12.096], [1.005, 7.066, 12.481], [1.118, 15.824, 12.419], [2.285, 2.707, 12.42], [2.228, 11.459, 12.455], [0.097, 3.326, 12.75], [0.041, 12.11, 12.817], [3.188, 7.666, 12.732], [3.316, 16.511, 12.652], [3.467, 3.447, 14.632], [1.099, 2.131, 14.638], [3.724, 5.938, 14.649], [1.367, 4.69, 14.162], [3.872, 8.339, 14.592], [1.62, 7.073, 14.894], [3.7, 10.764, 14.595], [1.617, 9.472, 14.282], [3.495, 13.173, 14.592], [1.344, 11.96, 14.788], [3.41, 15.682, 14.508], [1.256, 14.422, 14.62], [3.285, 18.311, 14.514], [1.096, 17.089, 14.676], [0.566, 3.376, 16.682], [2.752, 2.106, 16.647], [0.636, 5.809, 16.717], [2.782, 4.626, 16.647], [0.666, 8.341, 16.727], [2.932, 7.097, 16.805], [0.607, 10.76, 16.742], [2.827, 9.542, 16.595], [0.575, 13.274, 16.723], [2.832, 12.018, 16.72], [0.54, 15.767, 16.673], [2.778, 14.517, 16.662], [0.526, 18.302, 16.714], [2.754, 17.027, 16.642], [2.055, 3.335, 18.76], [-0.154, 2.089, 18.76], [2.055, 5.826, 18.76], [-0.154, 4.58, 18.76], [2.055, 8.317, 18.76], [-0.154, 7.072, 18.76], [2.055, 10.808, 18.76], [-0.154, 9.563, 18.76], [2.055, 13.299, 18.76], [-0.154, 12.054, 18.76], [2.055, 15.79, 18.76], [-0.154, 14.545, 18.76], [2.055, 18.281, 18.76], [-0.154, 17.036, 18.76], [3.527, 3.335, 20.816], [1.319, 2.089, 20.816], [3.527, 5.826, 20.816], [1.319, 4.58, 20.816], [3.527, 8.317, 20.816], [1.319, 7.072, 20.816], [3.527, 10.808, 20.816], [1.319, 9.563, 20.816], [3.527, 13.299, 20.816], [1.319, 12.054, 20.816], [3.527, 15.79, 20.816], [1.319, 14.545, 20.816], [3.527, 18.281, 20.816], [1.319, 17.036, 20.816]]}, "structure_relaxed_by_DFT": {"cell_angstrom": [[4.417, 0.0, 0.0], [0.0, 17.438, 0.0], [0.0, 0.0, 26.316]], "elements": ["B", "B", "B", "B", "W", "W", "W", "W", "W", "W", "W", "W", "B", "B", "B", "B", "B", "B", "B", "B", "W", "W", "W", "W", "W", "W", "W", "W", "B", "B", "B", "B", "B", "B", "B", "B", "W", "W", "W", "W", "W", "W", "W", "W", "B", "B", "B", "B", "B", "B", "B", "B", "W", "W", "W", "W", "W", "W", "W", "W", "B", "B", "B", "B", "Cu", "Cu", "Cu", "Cu", "Cu", "Cu", "Cu", "Cu", "Cu", "Cu", "Cu", "Cu", "Cu", "Cu", "Cu", "Cu", "Cu", "Cu", "Cu", "Cu", "Cu", "Cu", "Cu", "Cu", "Cu", "Cu", "Cu", "Cu", "Cu", "Cu", "Cu", "Cu", "Cu", "Cu", "Cu", "Cu", "Cu", "Cu", "Cu", "Cu", "Cu", "Cu", "Cu", "Cu", "Cu", "Cu", "Cu", "Cu", "Cu", "Cu", "Cu", "Cu", "Cu", "Cu", "Cu", "Cu"], "positions_angstrom": [[3.302, 6.413, 5.5], [3.302, 15.132, 5.5], [0.013, 2.053, 5.5], [0.013, 10.772, 5.5], [2.204, 2.634, 5.838], [2.204, 11.353, 5.838], [1.11, 6.994, 5.838], [1.11, 15.713, 5.838], [3.298, 0.02, 6.148], [3.298, 8.739, 6.148], [0.016, 4.379, 6.148], [0.016, 13.098, 6.148], [2.252, 5.002, 5.744], [2.252, 13.721, 5.744], [1.062, 0.642, 5.743], [1.062, 9.361, 5.743], [1.091, 5.796, 7.663], [1.091, 14.515, 7.663], [2.222, 1.437, 7.663], [2.222, 10.156, 7.663], [0.025, 2.096, 7.854], [0.025, 10.815, 7.854], [3.288, 6.456, 7.854], [3.288, 15.174, 7.854], [1.104, 8.185, 8.246], [1.104, 16.904, 8.246], [2.209, 3.826, 8.246], [2.209, 12.545, 8.246], [0.0, 4.491, 8.42], [0.0, 13.21, 8.42], [3.313, 0.132, 8.42], [3.313, 8.85, 8.42], [3.304, 5.238, 9.793], [3.306, 13.96, 9.796], [0.026, 0.88, 9.786], [-0.01, 9.599, 9.801], [2.237, 1.554, 9.935], [2.197, 10.272, 9.956], [1.092, 5.915, 9.947], [1.098, 14.637, 9.944], [3.278, 7.63, 10.396], [3.31, 16.361, 10.356], [0.026, 3.272, 10.384], [0.007, 12.003, 10.411], [2.208, 3.942, 10.54], [2.2, 12.683, 10.561], [1.09, 8.307, 10.567], [1.124, 17.028, 10.523], [1.097, 4.66, 12.017], [1.099, 13.422, 12.139], [2.257, 0.364, 12.178], [2.17, 9.023, 12.08], [0.059, 1.008, 12.034], [-0.047, 9.716, 12.065], [3.304, 5.328, 12.048], [3.313, 14.123, 12.06], [1.006, 7.062, 12.455], [1.122, 15.822, 12.401], [2.291, 2.703, 12.406], [2.233, 11.457, 12.427], [0.1, 3.296, 12.764], [0.04, 12.088, 12.83], [3.197, 7.637, 12.739], [3.329, 16.492, 12.655], [3.459, 3.482, 14.593], [1.069, 2.151, 14.577], [3.714, 5.971, 14.572], [1.364, 4.694, 14.17], [3.869, 8.372, 14.548], [1.611, 7.072, 14.846], [3.714, 10.782, 14.528], [1.622, 9.47, 14.229], [3.523, 13.187, 14.552], [1.362, 11.966, 14.743], [3.452, 15.662, 14.482], [1.303, 14.438, 14.582], [3.266, 18.298, 14.455], [1.104, 17.109, 14.615], [0.555, 3.383, 16.624], [2.738, 2.108, 16.576], [0.618, 5.812, 16.647], [2.772, 4.64, 16.598], [0.661, 8.341, 16.671], [2.922, 7.109, 16.742], [0.604, 10.76, 16.671], [2.826, 9.55, 16.544], [0.575, 13.274, 16.663], [2.831, 12.022, 16.663], [0.544, 15.772, 16.609], [2.782, 14.516, 16.621], [0.513, 18.305, 16.642], [2.752, 17.031, 16.588], [2.054, 3.335, 18.683], [-0.154, 2.09, 18.683], [2.054, 5.826, 18.683], [-0.154, 4.581, 18.683], [2.054, 8.317, 18.683], [-0.154, 7.072, 18.683], [2.054, 10.808, 18.683], [-0.154, 9.563, 18.683], [2.054, 13.3, 18.683], [-0.154, 12.054, 18.683], [2.054, 15.791, 18.683], [-0.154, 14.545, 18.683], [2.054, 18.282, 18.683], [-0.154, 17.036, 18.683], [3.527, 3.335, 20.739], [1.318, 2.09, 20.739], [3.527, 5.826, 20.739], [1.318, 4.581, 20.739], [3.527, 8.317, 20.739], [1.318, 7.072, 20.739], [3.527, 10.808, 20.739], [1.318, 9.563, 20.739], [3.527, 13.3, 20.739], [1.318, 12.054, 20.739], [3.527, 15.791, 20.739], [1.318, 14.545, 20.739], [3.527, 18.282, 20.739], [1.318, 17.036, 20.739]]}, "run_times": ["search of a film's placings with PET-MAD (120 atoms): 79 s on 16 vCPUs (AMD EPYC).", "r²SCAN+rVV10 relaxation of a slab, 5 runs (56 to 120 atoms): 24 to 383 s each on 16 vCPUs (AMD EPYC, Intel Xeon)."]}